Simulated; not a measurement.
{"formula": "AuGaS2", "space_group": "Cc", "property": "point defect", "of": {"defect": "Cl on S's site", "site": ["S", "4a", 0.2568, 0.1706, 0.7707]}, "method": {"name": "r²SCAN supercell at one k-point, searched from several starting structures in PBEsol, corrected for its size, and set against HSE06's band edges", "program": "VASP 6.6.1, with our DFT code for the band edges and the permittivity, and pydefect 0.10.1 for the correction"}, "notes": ["Cl₂ is taken as no richer than at 1000 K and 1 bar, and all else is at 0 K.", "Only the nearest neighbours are listed, so longer bonds may be left out.", "The remaining notes are on the crystal's structure and ground state.", "The gap in r²SCAN is typically 20 to 30% too narrow, by our tests.", "With spin–orbit coupling a gap in r²SCAN is usually too narrow, so it needn't be nearer the real one than the gap without."], "caution": "Some of these results are doubtful; see the notes after them.", "structure": {"cell": {"a": 8.648, "b": 8.611, "c": 6.265, "beta": 131.18}, "sites": [["Au", "4a", 0, 0.0125, 0], ["Ga", "4a", 0.0865, 0.3797, 0.4597], ["S", "4a", 0.1691, 0.38, 0.1793], ["S", "4a", 0.2568, 0.1706, 0.7707]], "relaxed_in": "r²SCAN", "starting_structure": "a calculated one from the Alexandria database"}, "values": {"host_band_gap_eV": 2.15, "stable_charges": [1, -1], "further_charges_may_be_stable": true, "transition_levels": [{"charges": "+1/-1", "above_valence_band_eV": 1.3, "below_conduction_band_eV": 0.85}], "formation_energy_with_fermi_level_at_valence_band_top_eV": {"+1": 0.67, "-1": 3.27}, "formation_energy_with_fermi_level_in_mid_gap_eV": 1.74, "growth_for_these_energies": {"favours_the_defect": "most", "chemical_potentials_from_elements_at_0_K_eV": {"Cl": -1.34, "S": -0.34}, "in_equilibrium_with": ["the phases into which the crystal would decompose, in its place", "elemental Au", "solid Au₂S from the Materials Project", "solid Ga₂S₃ from the Materials Project", "solid GaSCl (structure by analogy)"]}}, "ground_state": {"method": "r²SCAN", "program": "our DFT code", "energy_above_hull_meV_per_atom": 34, "magnetic_order": "none"}, "notes_on_the_results": {"notes": ["Charges from +1 to −1 were calculated, in a supercell of 48 atoms whose images lie 10.6 Å apart. There, at one mean-value k-point, away from Γ, VASP relaxed 13 defect structures with PBEsol, and then, with r²SCAN, the best at each charge that the defect held. A relaxation stops, often at its first step in the second functional, once it is predicted to gain under 4 meV more in the first or 8 meV in the second, and that gain is counted. One that runs out of steps may have up to 50 meV left. The size correction (after Kumagai and Oba) uses a static permittivity of 8.5 to 10.8 by axis. Of two sites it is on the one that is lowest at a charge of +1, by 0.25 eV in PBEsol. Its other charges were started only there, and on another site its levels may differ.", "Aligned by the mean electrostatic potential, HSE06's valence-band top lies 0.33 eV below r²SCAN's, and its conduction-band bottom 0.09 eV above r²SCAN's, whose gap is 1.72 eV with the supercell's settings. These values leave out spin–orbit coupling, which narrows the ground state's gap by 0.15 eV. Unless it is said below, a deep level stays put while those edges move, so its depth changes by that edge's shift.", "The level (+1/−1) takes more than one electron at once, but there the charge 0 lies 0.05 eV higher with its electron self-trapped (and its self-interaction taken out), so near that a negative U isn't shown.", "At a charge of +1, it has 1 Au at 2.36 Å and 2 Ga at 2.54 to 2.59 Å, where S had 2 Ga at 2.30 to 2.33 Å and 1 Au at 2.31 Å, and lies 0.3 Å off the site. At a charge of −1, it has 1 Ga at 2.23 Å and 1 Au at 2.75 Å, where S had 2 Ga at 2.30 to 2.33 Å and 1 Au at 2.31 Å (of which 1 Ga is now 3.33 Å away), and lies 1.1 Å off the site, and one Au atom has moved 0.8 Å off its site.", "These energies put the crystal 34 meV per atom above its competing phases of other formulas, so it is taken as level with them, which narrows the chemical potentials' range or fixes them.", "The following capture's numbers are only for information, and aren't settled, since one of its two states is never stable. At a charge of 0 the defect can capture a hole from the valence-band top, which frees 1.35 eV. The atoms then move, by 6.3 amu^½ Å in mass-weighted distance, and give 0.70 eV to phonons, so the emission peaks at 0.64 eV. Of that relaxation, 0.07 eV is the correction for the cell's size, mostly for the ions' polarisation beyond it. The motion and its forces are only those within the cell. By the forces that set off that motion, the phonons' mean energy is 24 meV, and so the Huang–Rhys factor is 30. That makes the band 0.30 eV wide at half its height in the cold, and 0.46 eV at 300 K. The two states' parabolas cross 0.15 eV up, which is the classical barrier to capture without light. Any error in HSE06's gap passes into these energies. This capture is at the level (+1/0), 1.35 eV above the valence-band top and 0.80 eV below the conduction-band bottom. That isn't among the levels above, since the state at a charge of 0 misses being stable by 0.05 eV where it comes nearest. In that state the electron traps itself. 37% of its orbital is on one Ga, with 28% in all on three S, 8% on one Au and 6% on one Cl nearby. The Ga's 3 bonds to S, of 2.25 to 2.28 Å, lengthen by between 0.12 and 0.15 Å, and its bond to Cl, of 2.59 Å, lengthens by 0.34 Å. The Ga moves 0.20 Å relative to those neighbours.", "With the Fermi level at the valence-band top, the formation energy is 2.02 eV at a charge of 0. By these runs that charge is never stable.", "The remaining notes are on the crystal's structure and ground state.", "Learned potentials relaxed some other structures of this formula and put them higher, and DFT didn't calculate them, so one may still be lower."], "on_the_method": {"known_error": "Twenty donors' levels were 0.15 eV from measured ones on average, but the seven deeper than 0.1 eV were 0.4 off and the worst 1.4; formation energies were 0.5 eV off for Schottky and Frenkel pairs, nearly all in halides, and a like calculation of neutral oxygen vacancies was 0.8 eV off."}}, "run_times": {"this_property": ["Our DFT code, r²SCAN single point (8 atoms, 60 k-points): 22 s on 4 vCPUs (Intel Xeon).", "Our DFT code, HSE06 single point with band energies (8 atoms, 60 k-points, bands at 4 k-points): 75 s on 16 vCPUs (Intel Xeon).", "Our DFT code, r²SCAN single point with band energies (8 atoms, 5×5×5 k-mesh, bands at 4 k-points): 6 s on 4 vCPUs (AMD EPYC).", "Our DFT code, r²SCAN DFPT Γ-point phonons, permittivity and Born charges with their ground state (8 atoms, 100 k-points, further k-points of its own for the field's response): 90 s on 16 vCPUs (Intel Xeon).", "pydefect, finite-size charge corrections, 19 runs: 2 to 3 s each on 4 vCPUs (AMD EPYC), summing to 40 s.", "Its runs, timed or not, include those on the perfect crystal, and any on an element, but not those behind its hull of competing phases."]}}